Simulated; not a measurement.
{"formula": "Y3PtAu2", "space_group": "P4/mmm", "property": "orbital make-up of the electronic states", "method": {"name": "r²SCAN, with Löwdin's projections of the states", "program": "our DFT code", "known_error": "In our tests on 61 crystals, our DFT code and VASP agreed within 0.05 eV on a centre and 1 point on a share nine times in ten, but another choice of orbitals often changes a share by 10 to 60% of itself, and typically moves a centre by 0.1 eV, or by 0.3 for an early metal's d and 0.7 for a metal's p."}, "notes": ["Our DFT code projects the states on free atoms' orbitals, made orthogonal by Löwdin's method, and our own script averages over energy, so counts and shares are approximate.", "A shell's centre is the mean energy of the middle 80% of its filled states, over all its element's atoms, and its marks are the means around their 10% and 90% points. Its count includes its share of the bonds, so a formally empty shell has one too.", "Energies are from the Fermi level, and states are counted down to −12 eV, or −17 for Y 4d. A shell may have gaps between its marks, so its centre is a mean and needn't be a level. Weight in a distant band can pull a mark far out, and the centre too.", "Densities of states are of both spins, and are converged to about 5%, except beside narrow peaks and in dips. Those at the Fermi level are averaged over about 0.1 eV, so beside a steep edge they take in its tail.", "The rest of the states lies in shells that aren't named, such as most elements' outer s, or in no orbital, as between the atoms. Most metals' empty p shells aren't projected on, so their neighbours' counts and shares take in part of that weight.", "The d shell of Y is wide enough to take in part of the neighbours' states, so its weight in the filled states and at the Fermi level can be too high.", "These states are calculated without spin–orbit coupling, which would split Au 5d and Pt 5d."], "values": {"filled_shells": {"Y 4d": {"electrons_per_atom": 2.1, "centre_eV": -2.74, "lower_mark_eV": -5.5, "upper_mark_eV": -0.3}, "Pt 5d": {"electrons_per_atom": 9.0, "centre_eV": -3.4, "lower_mark_eV": -4.3, "upper_mark_eV": -2.3}, "Au 5d": {"electrons_per_atom": 9.6, "centre_eV": -5.08, "lower_mark_eV": -5.7, "upper_mark_eV": -4.1}}, "states_at_the_fermi_level_per_eV_per_atom": 0.63, "mean_states_per_eV_per_atom_in_ranges_from_the_fermi_level": {"−1.5 to 0 eV": 0.5, "−0.3 to 0 eV": 0.62, "0 to 0.3 eV": 0.56, "0 to 1.5 eV": 0.79}, "shares_at_the_fermi_level_percent": {"Y 4d": 55, "Pt 5d": 7, "Au 5d": 5, "the rest": 33}, "states_at_the_fermi_level_per_eV_per_atom_of_its_element": {"Y 4d": 0.69, "Pt 5d": 0.26, "Au 5d": 0.098}}, "structure": {"cell": {"a": 3.545, "c": 10.692}, "sites": [["Y", "1a", 0, 0, 0], ["Y", "2g", 0, 0, 0.3412], ["Pt", "1d", 0.5, 0.5, 0.5], ["Au", "2h", 0.5, 0.5, 0.1686]], "relaxed_in": "r²SCAN", "starting_structure": "a calculated one from the Alexandria database"}, "ground_state": {"method": "r²SCAN", "program": "our DFT code", "energy_above_hull_meV_per_atom": 58, "magnetic_order": "none"}, "notes_on_the_results": {"notes": ["Within 1.5 eV of the Fermi level the density of states, per eV and atom and averaged over about 0.1 eV, is highest (1.13) at +1.00 eV. Within 1.5 eV of the Fermi level it is lowest (0.27) at the lower end of that range."]}, "run_times": {"this_property": ["Our DFT code, r²SCAN single point with density of states (6 atoms, 400 k-points, 2,166-point k-mesh for the density of states): 35 s on 4 vCPUs (AMD EPYC)."]}}